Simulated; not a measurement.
{"formula": "LiLaEuSe3", "space_group": "C2/m", "property": "relaxed structure and formation energy", "method": {"name": "r²SCAN+rVV10", "program": "dft"}, "notes": ["A learned potential took the relaxation's first steps, and DFT finished it. No distortion of lower symmetry was looked for, except any that an order of spins or orbitals brings, so the crystal may be unstable against one.", "The hull is built from a list of measured and predicted phases of these elements, in the same method. Most of those were relaxed by a learned potential and then loosely by DFT, which in a few left the potential's cell as it was.", "A label such as Se1 counts that element's sites, in the structure's order.", "Our list of phases has no other structure of this formula, so none was compared.", "r²SCAN can make the volume of a compound of divalent Eu 5% too small."], "caution": "Some of these results are doubtful; see the notes after them.", "values": {"formation_energy_eV_per_atom": -2.079, "energy_above_hull_meV_per_atom": 57, "cohesive_energy_eV_per_atom": 4.8, "band_gap_eV": 0.0, "states_at_fermi_level_per_eV_per_atom": 0.25, "unenhanced_sommerfeld_coefficient_mJ_per_K2_per_mol_of_atoms": 0.6, "density_g_per_cm3": 5.59, "volume_Å3_per_atom": 26.48, "magnetic_order": "antiferromagnetic", "kind_of_order_is_decided_in_this_method": false, "net_moment_μB_per_formula_unit": 0.0, "dimensions_of_bonding": 3, "is_polar": false, "nearest_neighbours_Å": {"Li–Se": 2.6, "La–Se": 2.94, "Eu–Se": 3.11}, "neighbours": {"Li": "5 Se (4 at 2.60 to 2.82 and 1 at 3.23 Å)", "La": "6 Se (3 at 2.94, 1 at 2.99 and 2 at 3.02 Å) [LaSe₆ octahedron, angles 87 to 95°]", "Eu": "7 Se (4 at 3.11, 2 at 3.13 and 1 at 3.37 Å)", "Se1": "2 Li at 2.60 Å (180° apart) and 4 Eu at 3.11 Å", "Se2": "4 Li at 2.71 Å and 2 La at 2.94 Å", "Se3": "1 Li at 2.82 Å, 3 La (1 at 2.99 and 2 at 3.02 Å) and 2 Eu at 3.13 Å", "Se4": "2 La at 2.94 Å, 3 Eu (2 at 3.11 and 1 at 3.37 Å) and 1 Li at 3.23 Å"}, "shortest_distances_of_other_pairs_Å": {"Li–Li": 3.46, "Li–La": 4.0}, "lowest_mixture_of_other_formulas": [{"formula": "La2EuSe4", "space_group": "I-42d", "share_of_atoms": 0.583, "formation_energy_eV_per_atom": -2.38, "structure_is_by_analogy": true}, {"formula": "Li2Se", "space_group": "Fm-3m", "share_of_atoms": 0.25, "formation_energy_eV_per_atom": -1.42, "structure_is_from": "the Materials Project"}, {"formula": "EuSe", "space_group": "Fm-3m", "share_of_atoms": 0.167, "formation_energy_eV_per_atom": -2.353, "structure_is_from": "the Materials Project"}], "energy_above_that_mixture_meV_per_atom": 57}, "structure": {"cell": {"a": 18.145, "b": 4.18, "c": 8.647, "beta": 104.31}, "sites": [["Li", "4i", -0.0043, 0, 0.6975], ["La", "4i", 0.3328, 0, 0.4001], ["Eu", "4i", 0.369, 0, 0.9322], ["Se", "2a", 0, 0, 0], ["Se", "2d", 0, 0.5, 0.5], ["Se", "4i", 0.1634, 0, 0.3466], ["Se", "4i", 0.1775, 0, 0.8432]], "relaxed_in": "r²SCAN+rVV10", "before_relaxation": {"source": "a calculated one from the Open Quantum Materials Database", "space_group": "C2/m", "cell": {"a": 18.189, "b": 4.201, "c": 8.672, "beta": 104.78}, "sites": [["Li", "4i", 0.0018, 0, 0.7013], ["La", "4i", 0.3329, 0, 0.4018], ["Eu", "4i", 0.371, 0, 0.9345], ["Se", "2a", 0, 0, 0], ["Se", "2d", 0, 0.5, 0.5], ["Se", "4i", 0.1629, 0, 0.3456], ["Se", "4i", 0.1762, 0, 0.8405]]}}, "notes_on_the_results": {"notes": ["The states at the Fermi level are averaged over about 0.1 eV. Its bands overlap so little that this average may be what gives it most of them, so they and the Sommerfeld coefficient are only rough.", "Through its 5 Se, Li shares edges with 1 Li, 4 La and 4 Eu, and corners with 5 Li (Li–Se–Li 101 to 180°), 1 La and 1 Eu. Through its 6 Se, La shares edges with 4 Li, 4 La and 4 Eu, and corners with 1 Li, 1 La (La–Se–La 180°) and 4 Eu. Through its 7 Se, Eu shares faces with 2 Eu, edges with 4 Li, 4 La and 3 Eu, and corners with 1 Li, 4 La and 2 Eu.", "The formation energy is relative to bcc Li, double hcp La, distorted bcc Eu (antiferromagnetic in r²SCAN+rVV10) and trigonal Se.", "The magnetic order is undecided, since the lowest states are too close to rank with confidence.", "Any gap is under 0.05 eV, as the valence and conduction bands touch or nearly do. r²SCAN puts europium's filled 4f states too high, which often closes a gap. In that functional the crystal's electrons nearly fill whole bands, so the real one may well be a semiconductor.", "r²SCAN+rVV10 can choose the wrong magnetic order in a metal."], "on_the_method": {"known_error": "On compounds with a large volume per atom in our tests, it missed measured formation enthalpies by 0.06 eV per atom and volumes by 1.7% on average. Its competing phases and elements may have used any of our builds. Put on one zero, their energies agreed within 0.13 meV per atom in nine of ten, but about one magnetic run in fifty ended in another state."}}, "run_times": {"relaxation_and_ground_state": ["The learned potential PET-OMat, first guess at the structure, which DFT may not use (12 atoms): 9 s on 4 vCPUs (Intel Xeon).", "r²SCAN+rVV10 single point (12 atoms, 36 k-points, spin-polarised): 29 s on 4 vCPUs (Intel Xeon).", "r²SCAN+rVV10 single point, 13 runs (spin-polarised): from 13 s (12 atoms, 192 k-points, light settings) to 79 s (24 atoms, 96 k-points, light settings) on 16 vCPUs, summing to 8.3 min.", "r²SCAN+rVV10 relaxation (12 atoms, 135 k-points, spin-polarised, 5 steps): 50 s on 16 vCPUs (Intel Xeon).", "r²SCAN+rVV10 single point with band energies, 2 runs (24 atoms, 144 k-points, spin-polarised): 62 s (bands at 20 k-points) and 2.4 min (bands at 123 k-points) on 16 vCPUs (Intel Xeon).", "Together these used 3.4 vCPU-hours."]}}